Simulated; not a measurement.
{"formula": "Sr3Mg4", "space_group": "I4/mmm", "property": "Bader charges", "method": {"name": "r²SCAN, with Bader's analysis of the density", "program": "our DFT code", "known_error": "In our tests on over 100 crystals, our DFT code's and VASP's mean charges of an element differed by 0.01 e in the median, and by about 0.3 e at most, in perchlorates, where our DFT code's match a calculation with all the electrons."}, "notes": ["Sites are numbered by element in the order of the structure's list, and are given only where an element's atoms differ by 0.05 e or more.", "A Bader charge is not an oxidation state: in a salt it's usually smaller, and in an alloy it also counts how the atoms share the space.", "Our own script averages the atoms' charges, and gives any maximum of the density on a bond between two like atoms of a non-metal or metalloid to those atoms.", "Electrons between the atoms, as in an electride, count as an atom's unless the density has a maximum there."], "structure": {"cell": {"a": 3.927, "c": 31.933}, "sites": [["Sr", "2a", 0, 0, 0], ["Sr", "4e", 0, 0, 0.3041], ["Mg", "4e", 0, 0, 0.1211], ["Mg", "4e", 0, 0, 0.4249]], "relaxed_in": "r²SCAN", "starting_structure": "a calculated one from the Alexandria database"}, "values": {"mean_charges_e": {"Sr": 0.99, "Mg": -0.74}, "charges_of_unlike_sites_e": {"Sr1": 1.15, "Sr2": 0.91, "Mg1": -0.88, "Mg2": -0.6}, "mean_basin_volumes_Å3": {"Sr": 29.7, "Mg": 39.3}}, "ground_state": {"method": "r²SCAN", "program": "our DFT code", "energy_above_hull_meV_per_atom": 90, "magnetic_order": "none"}, "run_times": {"this_property": ["Our DFT code, r²SCAN single point with Bader charges (7 atoms, 400 k-points): 10 s on 4 vCPUs (AMD EPYC)."]}}